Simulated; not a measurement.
{"formula": "ZnV2O6", "space_group": "C2/m", "property": "band gap", "method": {"name": "HSE06, without phonons or spin–orbit coupling, but for the values that name the coupling", "program": "dft", "known_error": "In our tests on 25 oxides of early transition metals to which it gave 2 to 4 eV, HSE06 missed the measured gap, mostly an edge of absorption, by 0.4 eV on average, and was usually too wide."}, "notes": ["HSE06's band edges were sought on its k-mesh, at points where the ground state's bands lie at or near their edges, and where its own levels pointed to a narrower gap. So a place that symmetry doesn't fix is usually taken from those bands, and is only rough.", "Coordinates of k are in the reciprocal axes of the conventional cell.", "The remaining notes are on the crystal's structure and ground state.", "A measured crystal that otherwise matches it is reported with a distortion to a lower symmetry, which the calculated one lacks."], "values": {"band_gap_eV": 3.82, "gap_type": "indirect", "valence_top_at": "zone-boundary point k = (0.5, 0.5, −0.5)", "conduction_bottom_at": "near k = (0.53, 0.38, −0.52)", "least_direct_gap_eV": 3.85, "least_direct_gap_at": "near k = (0.5, 0.41, −0.55)", "band_gap_with_spin_orbit_eV": 3.82}, "measured": ["The measured optical gap is 2.09 eV, from a Tauc plot for an indirect gap, at an unstated temperature, by diffuse reflectance, on a powder, for the crystal whose published structure has space group C2 (Lakshminarasimhan et al., Journal of Solid State Chemistry, 2022).", "A measured optical gap includes the effect of vibrations, which usually narrow it, by as much as 1 eV in the widest gaps. The exciton's binding lowers it too, and only some calculations include that. It can lie above a calculated one where the gap is indirect or forbidden, or where it is read from a Tauc plot, which depends on the kind of transition that is assumed.", "Measured: smallest direct gap 2.6 eV (powder, diffuse reflectance)."], "structure": {"cell": {"a": 9.265, "b": 3.478, "c": 6.632, "beta": 110.34}, "sites": [["Zn", "2a", 0, 0, 0], ["V", "4i", 0.1959, 0, 0.6607], ["O", "4i", 0.0379, 0, 0.7276], ["O", "4i", 0.3059, 0, 0.4325], ["O", "4i", 0.3458, 0, 0.8888]], "relaxed_in": "r²SCAN", "starting_structure": "a calculated one from the Materials Project"}, "ground_state": {"method": "r²SCAN", "program": "dft", "energy_above_hull_meV_per_atom": 4, "band_gap_eV": 2.62, "magnetic_order": "none"}, "notes_on_the_results": {"notes": ["At their nearest, the two edges' k-points lie 0.21 Å⁻¹ apart.", "Spin–orbit coupling doesn't change the gap in r²SCAN on this structure, and so is taken not to change HSE06's."]}, "run_times": {"this_property": ["HSE06 single point with band energies (9 atoms, 108 k-points, bands at 5 k-points): 67 s on 16 vCPUs (Intel Xeon).", "r²SCAN+SOC single point with band energies (9 atoms, 108 k-points, with a search for the band edges): 59 s on 16 vCPUs (Intel Xeon).", "Together these used 34 vCPU-minutes.", "Of these, the runs added for a study of the band edges with spin–orbit coupling used 16 vCPU-minutes."]}}